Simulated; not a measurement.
{"formula": "Hf2FeCoIr2Ga2", "space_group": "P-4m2", "property": "magnetic moments under pressure", "method": {"name": "r²SCAN, from cells of slightly less and more volume with the shape and atoms relaxed, at 0 K", "program": "dft", "known_error": "In our tests of r²SCAN on three strongly magnetic metals, the net moment's fall with pressure was within 12% of the measured one in two of them, but three times too small in YFe₂, and in 29 crystals whose d ln m/d ln V was 1 or more, another meta-GGA found no magnetic order in half, and typically differed by a factor of two in the rest."}, "notes": ["The values leave out spin–orbit coupling.", "The remaining notes are on the crystal's structure and ground state.", "r²SCAN puts the magnetic metals Cr, Fe and Co too low in energy beside many of their compounds, so one that has been made can seem unstable, most of all where that element is among its competing phases.", "r²SCAN can give a metal moments that are too large, or that the real one lacks, and can choose the wrong order."], "structure": {"cell": {"a": 4.391, "c": 6.151}, "sites": [["Hf", "2g", 0, 0.5, 0.2495], ["Fe", "1a", 0, 0, 0], ["Co", "1c", 0.5, 0.5, 0.5], ["Ir", "1b", 0.5, 0.5, 0], ["Ir", "1d", 0, 0, 0.5], ["Ga", "2g", 0, 0.5, 0.7513]], "relaxed_in": "r²SCAN", "starting_structure": "a calculated one from the Open Quantum Materials Database"}, "values": {"log_moment_slope_with_log_volume": 6.33, "hydrostatic_bulk_modulus_GPa": 157}, "ground_state": {"method": "r²SCAN", "program": "dft", "energy_above_hull_meV_per_atom": 128, "magnetic_order": "antiferromagnetic"}, "notes_on_the_results": {"notes": ["With 2% less and more volume (steps of 0.02 in ln V), and the shape and atoms relaxed, in the same magnetic order, the pressure changes by +3.51 and −2.77 GPa, which is a bulk modulus of 157 GPa. Each 1% of volume changes a by 0.34% and c by 0.32%.", "The integral of the spin density's size, which is 0.51 μB per atom, changes by −11.31% when squeezed and by +14.00% when stretched, so d ln m/d ln V is 6.33."]}, "run_times": {"this_property": ["r²SCAN relaxation in a fixed cell, 7 runs (32 atoms, 192 k-points, spin-polarised): from 3.3 min to 8.2 min (both of those: 2 steps) on 16 vCPUs, summing to 35 min."]}}